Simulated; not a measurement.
{"formula": "Sr3Ni2P3", "space_group": "Cmcm", "property": "electric field gradients and quadrupole couplings", "method": {"name": "r²SCAN", "program": "our DFT code", "known_error": "In our tests on 74 crystals, 83 quadrupole couplings of various elements lay typically 10% from the measured ones, and within 25% four times in five, though small ones can be far off."}, "notes": ["The gradients are for atoms at rest. Vzz is the tensor's principal value of largest size. A coupling is the size of eQVzz/h, for the isotope's tabulated quadrupole moment Q (Stone, IAEA, INDC(NDS)-0833, 2021). A site's number counts its element's sites in the structure's order.", "The gradient at Ni is less sure than the known error says. In our repeats of gradients over 0.3 × 10²¹ V/m² that passed our other checks, our DFT code's and VASP's sizes differed by over a quarter at 17 of 48 sites of Ni and 12 of 44 of Ir, against 4% of all others."], "caution": "Some of these results are doubtful; see the notes after them.", "values": {"sites": {"Sr1": {"Vzz_1e21_V_per_m2": -5.86, "asymmetry": 0.47, "isotope": "87Sr", "quadrupole_coupling_size_MHz": 43.2, "highest_NQR_line_MHz": 7.07}, "Sr2": {"Vzz_1e21_V_per_m2": -5.14, "asymmetry": 0.33, "isotope": "87Sr", "quadrupole_coupling_size_MHz": 37.9, "highest_NQR_line_MHz": 6.26}, "Ni": {"Vzz_1e21_V_per_m2": 4.48, "asymmetry": 0.38, "Vzz_axis": "at 89° to its shortest bond (to P)", "isotope": "61Ni", "quadrupole_coupling_size_MHz": 17.5, "highest_NQR_line_MHz": 8.98}, "P1": {"Vzz_1e21_V_per_m2": -2.04, "asymmetry": 0.04}, "P2": {"Vzz_1e21_V_per_m2": 7.96, "asymmetry": 0.4}}}, "structure": {"cell": {"a": 4.025, "b": 10.996, "c": 15.175}, "sites": [["Sr", "4c", 0, 0.0376, 0.25], ["Sr", "8f", 0, 0.3431, 0.0932], ["Ni", "8f", 0, 0.3735, 0.6192], ["P", "4c", 0, 0.7406, 0.25], ["P", "8f", 0, 0.0709, 0.0573]], "relaxed_in": "r²SCAN", "starting_structure": "a calculated one from the Alexandria database"}, "ground_state": {"method": "r²SCAN", "program": "our DFT code", "energy_above_hull_meV_per_atom": 129, "magnetic_order": "none"}, "notes_on_the_results": {"notes": ["At Ni, a coarser mesh of k-points changes the gradient by 5%.", "By Löwdin's projections, Ni's d orbitals hold 8.94 electrons, and dxy + dx²−y² − (dxz + dyz)/2 − dz² is −0.20, with z along the axis of Vzz. These counts move charge from anions to cations, so they compare only between sites with like neighbours, and to about 0.03 electron. A positive imbalance makes Vzz more positive, but uneven p orbitals, which aren't counted, often outweigh it.", "At Sr1, Sr2, P1 and P2, a coarser mesh of k-points may change the gradient by up to a quarter, or by 0.04 × 10²¹ V/m² where it is small."]}, "run_times": {"this_property": ["Our DFT code, r²SCAN single point with electric field gradients, 2 runs (16 atoms): 13 s (288 k-points) and 25 s (576 k-points) on 16 vCPUs (AMD EPYC).", "Our DFT code, r²SCAN single point (16 atoms, 288 k-points): 17 s on 16 vCPUs (AMD EPYC).", "Together these used 15 vCPU-minutes."]}}